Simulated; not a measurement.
{"formula": "Mg2ZnS3", "space_group": "Cc", "property": "point defect", "of": {"defect": "Li on Zn's site"}, "method": {"name": "DD-RSH-CAM supercell at one k-point, with the atoms held where r²SCAN left them after a search in PBEsol, and corrected for its size", "program": "VASP 6.6.1, with our DFT code for the band gap and the permittivities, and pydefect 0.10.1 for the correction", "known_error": "Four deep acceptors' levels were 0.4 to 1.2 eV deeper than measured."}, "notes": ["Charges from +1 to −1 were calculated, in a supercell of 48 atoms whose images lie 10.4 Å apart. There, at one mean-value k-point, away from Γ, VASP relaxed ten defect structures with PBEsol, and then, with r²SCAN, the best at each charge that the defect held. A relaxation stops, often at its first step in the second functional, once it is predicted to gain under 4 meV more in the first or 8 meV in the second, and that gain is counted. One that runs out of steps may have up to 50 meV left. The size correction (after Kumagai and Oba) uses a static permittivity of 7.0.", "This Li has no valence electron left to give once the defect's charge is −1, so at +1 the further holes are on the host's atoms. Only the nearest neighbours are listed, so longer bonds may be left out.", "The remaining notes are on the crystal's structure and ground state.", "The gap in r²SCAN is typically 20 to 30% too narrow, by our tests."], "caution": "Some of these results are doubtful; see the notes after them.", "structure": {"cell": {"a": 6.821, "b": 11.833, "c": 6.811, "beta": 109.32}, "sites": [["Mg", "4a", 0, 0.0836, 0], ["Mg", "4a", 0.001, 0.2529, 0.5003], ["Zn", "4a", 0.0017, 0.4187, 0.0016], ["S", "4a", 0.3662, 0.4156, 0.1202], ["S", "4a", 0.3795, 0.2439, 0.6211], ["S", "4a", 0.3816, 0.0777, 0.1346]], "relaxed_in": "r²SCAN", "starting_structure": "a calculated one from the Alexandria database"}, "values": {"host_band_gap_eV": 5.05, "stable_charges": [1, -1], "further_charges_may_be_stable": true, "transition_levels": [{"charges": "+1/-1", "above_valence_band_eV": 1.18, "below_conduction_band_eV": 3.87}]}, "ground_state": {"method": "r²SCAN", "program": "our DFT code", "energy_above_hull_meV_per_atom": 31, "magnetic_order": "none"}, "notes_on_the_results": {"notes": ["VASP then ran DD-RSH-CAM on three of the defect's structures and on the perfect cell, with the atoms held. Those are the states that were stable in r²SCAN or might become so, and the hybrid hasn't tested any other charge. The valence-band top is the perfect cell's highest level, moved by r²SCAN's step from its k-point to the true top, and the gap of 5.0 eV is DD-RSH-CAM's by our DFT code. DD-RSH-CAM's share of exact exchange falls from 100% at short range to 24% at long range, which is the inverse of the crystal's electronic permittivity, and is half way between at 0.4 Å.", "As the Fermi level rises through the gap, the defect's charge goes from +1 to −1. (+1/−1) lies 1.18 eV above the valence-band top and 3.87 eV below the conduction-band bottom. It takes more than one electron at once (negative U), and there the charge 0 lies 0.15 eV higher.", "Counting from the valence-band top, the study from r²SCAN's energies, in HSE06's gap of 4.1 eV, has (0/−1) at 1.01 eV. That puts (0/−1) 3.09 eV below HSE06's conduction-band bottom. That study's energy at a charge of 0 isn't plain r²SCAN's, whose self-interaction tends to spread a carrier. The trapped hole's energy is taken from its orbital, as calculated in the same structure without that carrier.", "At a charge of −1, it has 4 S at 2.41 Å, where Zn had 4 S at 2.35 Å. At a charge of +1, it has 4 S at 2.30 to 2.45 Å, where Zn had 4 S at 2.35 Å, and lies 0.5 Å off the site, and 2 S atoms have moved 0.9 Å off their sites, and two S have formed a bond of 2.15 Å.", "At a charge of +1, DD-RSH-CAM leaves a force of 0.9 eV/Å, net of any in the perfect cell, on an atom, so that state might gain up to some tenths of an eV by relaxing. With self-interaction taken out, the study in r²SCAN traps a hole 1.01 eV from the valence-band top, at a charge of 0. Methods can differ by half an eV or more on such a carrier, even on one structure.", "No starting structure put a second hole into the first one's distortion, so a state with two may lie lower than any here, which would deepen its level or add one."]}, "run_times": {"this_property": ["Our DFT code, r²SCAN DFPT permittivity and Born charges with their ground state (12 atoms, 36 k-points, further k-points of its own for the field's response): 20 s on 16 vCPUs (AMD EPYC).", "Our DFT code, RPA@r²SCAN dielectric matrix at one q-point with its ground state (12 atoms, 3 k-points, 1,082 empty bands, 150 eV screening cutoff): 29 s on 16 vCPUs (AMD EPYC).", "Our DFT code, DD-RSH-CAM single point (12 atoms, 3×3×3 k-mesh): 61 s on 16 vCPUs (Intel Xeon).", "Our DFT code, DD-RSH-CAM's screened stand-in single point with band energies (12 atoms, 3×3×3 k-mesh, bands at 2 k-points): 72 s on 16 vCPUs (AMD EPYC).", "Our DFT code, r²SCAN single point (12 atoms, 36 k-points): 10 s on 4 vCPUs (Intel Xeon Platinum 8488C).", "Our DFT code, HSE06 single point with band energies (12 atoms, 3×3×3 k-mesh, bands at 2 k-points): 57 s on 16 vCPUs (AMD EPYC).", "Our DFT code, r²SCAN single point with band energies (12 atoms, 80 k-points, bands at 4 k-points): 16 s on 4 vCPUs (Intel Xeon 6975P-C).", "Our DFT code, r²SCAN DFPT Γ-point phonons, permittivity and Born charges with their ground state (12 atoms, 36 k-points, further k-points of its own for the field's response): 44 s on 16 vCPUs (AMD EPYC).", "pydefect, finite-size charge corrections, 16 runs: 2 to 4 s each on 4 vCPUs (AMD EPYC), summing to 47 s.", "Its runs, timed or not, include those on the perfect crystal, and the semilocal search for the defect's structures."]}}